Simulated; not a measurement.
{"formula": "Ca4ZrTi3Ge4O20", "space_group": "P-1", "property": "Bader charges", "method": {"name": "r²SCAN, with Bader's analysis of the density", "program": "our DFT code", "known_error": "In our tests on over 100 crystals, our DFT code's and VASP's mean charges of an element differed by 0.01 e in the median, and by about 0.3 e at most, in perchlorates, where our DFT code's match a calculation with all the electrons."}, "notes": ["Sites are numbered by element in the order of the structure's list, and are given only where an element's atoms differ by 0.05 e or more.", "A Bader charge is not an oxidation state: in a salt it's usually smaller, and in an alloy it also counts how the atoms share the space.", "Our own script averages the atoms' charges, and gives any maximum of the density on a bond between two like atoms of a non-metal or metalloid to those atoms.", "The remaining notes are on the crystal's structure and ground state.", "In a wide-gap oxide of Ti, V, Nb, Ta, Mo or W, the gap in r²SCAN is typically 0 to 15% below the measured edge of absorption, by our tests."], "structure": {"cell": {"a": 6.667, "b": 8.081, "c": 7.926, "alpha": 68.1, "beta": 85.53, "gamma": 87.7}, "sites": [["Ca", "2i", 0.1543, 0.1894, 0.526], ["Ca", "2i", 0.3625, 0.3132, 0.9561], ["Zr", "1a", 0, 0, 0], ["Ti", "1h", 0.5, 0.5, 0.5], ["Ti", "2i", 0.25, 0.7503, 0.7436], ["Ge", "2i", 0.1278, 0.5531, 0.1946], ["Ge", "2i", 0.3805, 0.9413, 0.3081], ["O", "2i", 0.0275, 0.3483, 0.2132], ["O", "2i", 0.0458, 0.2726, 0.8349], ["O", "2i", 0.147, 0.946, 0.7917], ["O", "2i", 0.1876, 0.8885, 0.4837], ["O", "2i", 0.2376, 0.4981, 0.402], ["O", "2i", 0.2815, 1.0048, 0.0956], ["O", "2i", 0.3087, 0.605, 0.0084], ["O", "2i", 0.366, 0.5581, 0.6897], ["O", "2i", 0.4543, 0.2402, 0.6623], ["O", "2i", 0.4718, 0.1461, 0.3019]], "relaxed_in": "r²SCAN", "starting_structure": "a calculated one from the Materials Project"}, "values": {"mean_charges_e": {"Ca": 1.64, "Zr": 2.72, "Ti": 2.39, "Ge": 2.46, "O": -1.31}, "charges_of_unlike_sites_e": {"O1": -1.33, "O2": -1.35, "O3": -1.27, "O4": -1.33, "O5": -1.31, "O6": -1.36, "O7": -1.35, "O8": -1.21, "O9": -1.32, "O10": -1.32}, "mean_basin_volumes_Å3": {"Ca": 12.1, "Zr": 9.8, "Ti": 6.8, "Ge": 7.8, "O": 14.3}}, "ground_state": {"method": "r²SCAN", "program": "our DFT code", "energy_above_hull_meV_per_atom": 5, "magnetic_order": "none"}, "run_times": {"this_property": ["Our DFT code, r²SCAN single point with Bader charges (32 atoms, 120 k-points): 34 s on 16 vCPUs (AMD EPYC)."]}}